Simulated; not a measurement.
{"formula": "Ho3Ru2Ge3", "space_group": "Cmcm", "property": "surface energy and work function", "of": {"face": "(0 0 1)", "terminations": ["Ho, with Ru at 0.42 Å beneath it as cut", "HoGe, with Ho at 1.90 Å beneath it as cut"]}, "method": {"name": "r²SCAN on a slab", "program": "our DFT code", "known_error": "In our r²SCAN tests, work functions were 0.2 eV too low on average and up to 0.7 (37 faces of 16 crystals), and five elements' mean surface energies within 21% of measurement; compounds' are untested."}, "notes": ["The surface stress is rough: in our test on one face of a metal, it went from 0.8 to 1.9 N/m with the mesh and the thickness.", "The cut breaks 13.2 Ho–Ge (2.92 to 2.99 Å), 13.2 Ho–Ho (3.51 to 3.74 Å), 8.8 Ho–Ru (3.22 Å) and 4.4 Ru–Ge (2.67 Å) bonds per nm², for the two new faces together.", "The slab's two sides differ, so its energy and stress are their means, and any pair of numbers is in the order of the terminations.", "The slab is bare and stoichiometric. A learned potential (PET-OMat) chose its cut and starting positions, from which r²SCAN relaxed it, with its middle held. A reconstruction may have been missed, and no other thickness was tried.", "The remaining notes are on the crystal's structure and ground state.", "Ho is calculated as trivalent, with its 4f electrons held in the core, so their moment and levels are left out. Its PAW file is pslibrary's, regenerated with an added f projector that was set by agreement with VASP."], "values": {"mean_surface_energy_J_per_m2": 1.42, "work_function_eV": [3.12, 3.42], "mean_tensile_surface_stress_averaged_over_directions_N_per_m": 1.1, "outer_atoms_move_out_from_slab_middle_A": [{"Ho": -0.08}, {"Ho": -0.02, "Ge": -0.09}]}, "structure": {"cell": {"a": 4.23, "b": 10.752, "c": 13.846}, "sites": [["Ho", "4c", 0, 0.1468, 0.25], ["Ho", "8f", 0, 0.4209, 0.1125], ["Ru", "8f", 0, 0.2866, 0.5822], ["Ge", "4c", 0, 0.8362, 0.25], ["Ge", "8f", 0, 0.1164, 0.0406]], "relaxed_in": "r²SCAN", "starting_structure": "a calculated one from the Materials Project", "slab": {"atoms": 16, "thickness_A": 13.8, "surface_cell": {"a": 4.23, "b": 5.78, "gamma": 68.5}}}, "ground_state": {"method": "r²SCAN", "program": "our DFT code", "energy_above_hull_meV_per_atom": 12, "magnetic_order_without_4f_moments": "none"}, "run_times": {"this_property": ["The learned potential PET-OMat, first guess at the structure, which DFT may not use (16 atoms): 14 s on 4 vCPUs (Intel Xeon).", "The learned potential PET-OMat, screening and relaxations of candidate slabs, 4 runs: from 44 s (at most 112 atoms, 1 face) to 4.2 min (at most 112 atoms, 13 faces) on 16 vCPUs (AMD EPYC), summing to 7.2 min.", "Our DFT code, r²SCAN relaxation in a fixed cell, 3 runs (cell with vacuum): from 24 s (16 atoms, 81 k-points, 6 steps) to 2.2 min (80 atoms, 12 k-points, 7 steps) on 16 vCPUs, summing to 3.1 min.", "Our DFT code, r²SCAN single point, 6 runs: from 27 s (16 atoms, 676 k-points) to 3.1 min (80 atoms, 24 k-points, cell with vacuum) on 16 vCPUs, summing to 7.5 min.", "Together these used 4.8 vCPU-hours.", "These runs were for 3 cuts of its faces together."]}}